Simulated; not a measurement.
{"formula": "MgCd4O5", "space_group": "I-4", "property": "quasiparticle band gap", "method": {"name": "G₀W₀ from r²SCAN with the DFT code's correction for the incomplete basis, without phonons or spin–orbit coupling, but for the values that name the coupling", "program": "The DFT code, with the basis correction from", "known_error": "In our tests on 12 compounds of Cd, G₀W₀ from r²SCAN with the basis correction and the self-energy's diagonal alone missed 12 measured band gaps by 0.1 eV on average (by 4% in the median) and by 0.3 at worst, and was too wide in 5 and too narrow in 7. Spin–orbit coupling was included in those tests. No compound in those tests contains O, or has a measured gap over 2.58 eV, so the error may be larger here."}, "notes": ["For the gap with spin–orbit coupling, each band edge is moved as the coupling moves it in r²SCAN.", "Excitons absorb light below this gap: by some tens of meV in a covalent semiconductor, by up to several tenths of an eV in an oxide, and by 1 to 4 eV where molecular ions or separate groups, such as NO₂⁻ or VO₄³⁻, hold them.", "The remaining notes are on the crystal's structure and ground state.", "Another structure of this formula, one from Alexandria in space group I4/m, lies 56 meV per atom below the crystal."], "structure": {"cell": {"a": 7.83, "c": 4.981}, "sites": [["Mg", "2a", 0, 0, 0], ["Cd", "8g", 0.1029, 0.2948, 0.5019], ["O", "2c", 0, 0.5, 0.25], ["O", "8g", 0.0898, 0.8146, 0.7725]], "relaxed_in": "r²SCAN", "starting_structure": "a calculated one, made by putting other elements into a structure from the Materials Project or the Crystallography Open Database and relaxing it with the learned potential PET-OMat"}, "values": {"band_gap_eV": 1.81, "gap_type": "direct", "valence_top_at": "Γ", "conduction_bottom_at": "Γ", "least_direct_gap_eV": 1.81, "numerical_error_eV": 0.26, "quasiparticle_weight_at_valence_top": 0.7, "quasiparticle_weight_at_conduction_bottom": 0.78, "gap_between_the_same_states_in_r²SCAN_eV": 0.68, "gap_between_the_same_states_with_bare_exchange_eV": 8.3, "band_gap_with_spin_orbit_eV": 1.79, "least_direct_gap_with_spin_orbit_eV": 1.79}, "ground_state": {"method": "r²SCAN", "program": "dft", "energy_above_hull_meV_per_atom": 102, "band_gap_eV": 0.68, "magnetic_order": "none"}, "notes_on_the_results": {"notes": ["On 192 k-points, with the screening and the empty bands cut off at 100 eV, G₀W₀'s gap is an unconverged 1.12 eV between the final edge states. Extrapolating the mesh, from 81 and 192 points, changes that by +0.06 eV. The DFT code's own correction for the incomplete basis, taken from two further runs on that finer mesh, one without it and one with it and with the program's own choice of bands and screening cutoff, changes it by +0.63 eV. The numerical error is about ±0.26 eV, mostly from the basis. The basis's share of that error isn't measured for this crystal, but is taken as 40% of the correction, and at least 0.25 eV.", "G₀W₀ more than doubles r²SCAN's gap, so it depends more than usual on that start. In our tests on 14 such crystals (with an extrapolated basis), a start from HSE06 gave 0.1 to 1.3 eV more, with a median of 0.45.", "The compact d levels of Cd converge very slowly with the basis in GW, so where they form a band edge, the gap rests on the DFT code's correction for that basis, and may be off by a few tenths of an eV. Its accuracy isn't established for Cd, where the error may be larger.", "Spin–orbit coupling changes r²SCAN's gap by under 0.02 eV.", "As is usual, this G₀W₀ takes only the self-energy's diagonal, and linearises the quasiparticle equation. The weights Z are from the runs without the basis correction.", "The DFT code gives the quasiparticle levels and their correction for the basis, and our own scripts extrapolate them in k-points and interpolate them onto a denser mesh of k-points."]}, "run_times": {"this_property": ["G₀W₀@r²SCAN quasiparticle energies with their ground state (10 atoms, 45 k-points, 407 bands, 100 eV screening cutoff): 31 s on 4 vCPUs (Intel Xeon).", "G₀W₀@r²SCAN quasiparticle energies with their ground state (10 atoms, 81 k-points, 407 bands, 100 eV screening cutoff): 20 s on 16 vCPUs (AMD EPYC).", "G₀W₀@r²SCAN quasiparticle energies with their ground state (10 atoms, 192 k-points, 407 bands, 100 eV screening cutoff): 2.7 min on 60 vCPUs (AMD EPYC).", "r²SCAN single point with band energies, 2 runs (10 atoms, 160 k-points): 13 s (bands at 20 k-points) and 15 s (bands at 23 k-points) on 4 vCPUs (Intel Xeon).", "G₀W₀@r²SCAN quasiparticle energies without the basis correction, with their ground state (10 atoms, 192 k-points, 407 bands, 100 eV screening cutoff): 18 min on 4 vCPUs (Intel Xeon).", "G₀W₀@r²SCAN quasiparticle energies with the basis correction, with their ground state (10 atoms, 192 k-points, 276 bands, 100 eV screening cutoff): 13 min on 4 vCPUs (Intel Xeon).", "r²SCAN+SOC single point with band energies (10 atoms, 96 k-points, with a search for the band edges over many further k-points): 23 s on 16 vCPUs (Intel Xeon).", "Together these used 5.1 vCPU-hours."]}}